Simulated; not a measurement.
{"formula": "BeSO4", "space_group": "I-4", "property": "electric field gradients and quadrupole couplings", "method": {"name": "r²SCAN", "program": "dft", "known_error": "In our tests on 74 crystals, 83 quadrupole couplings of various elements lay typically 10% from the measured ones, and within 25% four times in five, though small ones can be far off."}, "notes": ["The gradients are for atoms at rest. Vzz is the tensor's principal value of largest size. A coupling is the size of eQVzz/h, for the isotope's tabulated quadrupole moment Q (Stone, IAEA, INDC(NDS)-0833, 2021).", "The remaining notes are on the crystal's structure and ground state.", "The gap in r²SCAN is typically 20 to 30% too narrow, by our tests."], "values": {"sites": {"Be": {"Vzz_1e21_V_per_m2": -0.028, "asymmetry": 0.0, "isotope": "9Be", "quadrupole_coupling_size_MHz": 0.036, "highest_NQR_line_MHz": 0.018}, "S": {"Vzz_1e21_V_per_m2": -0.72, "asymmetry": 0.0, "isotope": "33S", "quadrupole_coupling_size_MHz": 1.21, "highest_NQR_line_MHz": 0.603}, "O": {"Vzz_1e21_V_per_m2": 14.5, "asymmetry": 0.13, "Vzz_axis": "towards a neighbouring S", "isotope": "17O", "quadrupole_coupling_size_MHz": 8.95, "highest_NQR_line_MHz": 2.68}}}, "structure": {"cell": {"a": 4.494, "c": 6.913}, "sites": [["Be", "2a", 0, 0, 0], ["S", "2c", 0, 0.5, 0.25], ["O", "8g", 0.1371, 0.2665, 0.13]], "relaxed_in": "r²SCAN", "starting_structure": "a measured one from the Crystallography Open Database"}, "ground_state": {"method": "r²SCAN", "program": "dft", "energy_above_hull_meV_per_atom": 0, "magnetic_order": "none"}, "notes_on_the_results": {"notes": ["Among the atoms of O, Vzz lies along 4 different directions.", "By Löwdin's projections, O's p orbital along the axis of Vzz holds 1.42 electrons, and the two across it 1.79 each on average. These counts move charge from anions to cations, so they compare only between sites with like neighbours, and to about 0.03 electron. In our tests such counts followed large changes of a gradient, but not always those of about 10%."]}, "run_times": {"this_property": ["r²SCAN single point with electric field gradients (6 atoms, 576 k-points): 6 s on 4 vCPUs (AMD EPYC).", "r²SCAN single point (6 atoms, 576 k-points): 7 s on 4 vCPUs (AMD EPYC).", "Together these used 52 vCPU-seconds."]}}